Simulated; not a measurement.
{"formula": "NiRhSn2", "space_group": "P-3m1", "property": "electric field gradients and quadrupole couplings", "method": {"name": "r²SCAN", "program": "our DFT code", "known_error": "In our tests on 74 crystals, 83 quadrupole couplings of various elements lay typically 10% from the measured ones, and within 25% four times in five, though small ones can be far off."}, "notes": ["The gradients are for atoms at rest. Vzz is the tensor's principal value of largest size. A coupling is the size of eQVzz/h, for the isotope's tabulated quadrupole moment Q (Stone, IAEA, INDC(NDS)-0833, 2021).", "Spin–orbit coupling is left out, which can move the gradients at and beside Sn. In our tests it moved some heavy elements' by next to nothing, and Bi's in Bi₂Se₃ by over half.", "The gradient at Ni is less sure than the known error says. In our repeats of gradients over 0.3 × 10²¹ V/m² that passed our other checks, our DFT code's and VASP's sizes differed by over a quarter at 17 of 48 sites of Ni and 12 of 44 of Ir, against 4% of all others."], "caution": "Some of these results are doubtful; see the notes after them.", "structure": {"cell": {"a": 3.946, "c": 5.361}, "sites": [["Ni", "1a", 0, 0, 0], ["Rh", "1b", 0, 0, 0.5], ["Sn", "2d", "1/3", "2/3", 0.239]], "relaxed_in": "r²SCAN", "starting_structure": "a calculated one, made by putting other elements into a structure from the Materials Project or the Crystallography Open Database and relaxing it with the learned potential PET-OMat"}, "values": {"sites": {"Ni": {"Vzz_1e21_V_per_m2": -4.12, "asymmetry": 0.0, "Vzz_axis": "along c (towards a neighbouring Rh)", "isotope": "61Ni", "quadrupole_coupling_size_MHz": 16.1, "highest_NQR_line_MHz": 8.07}, "Rh": {"Vzz_1e21_V_per_m2": -9.08, "asymmetry": 0.0}, "Sn": {"Vzz_1e21_V_per_m2": 7.97, "asymmetry": 0.0}}}, "ground_state": {"method": "r²SCAN", "program": "our DFT code", "energy_above_hull_meV_per_atom": 22, "magnetic_order": "none"}, "notes_on_the_results": {"notes": ["By Löwdin's projections, Ni's d orbitals hold 8.92 electrons, and dxy + dx²−y² − (dxz + dyz)/2 − dz² is +0.08, with z along the axis of Vzz. These counts move charge from anions to cations, so they compare only between sites with like neighbours, and to about 0.03 electron. A positive imbalance makes Vzz more positive, but uneven p orbitals, which aren't counted, often outweigh it.", "At Rh and Sn, a coarser mesh of k-points may change the gradient by up to a quarter, or by 0.04 × 10²¹ V/m² where it is small."]}, "run_times": {"this_property": ["Our DFT code, r²SCAN single point with electric field gradients, 2 runs (4 atoms): 12 s (6,480 k-points) and 29 s (16,464 k-points) on 16 vCPUs (AMD EPYC).", "Our DFT code, r²SCAN single point (4 atoms, 3,757 k-points): 29 s on 4 vCPUs (AMD EPYC).", "Together these used 13 vCPU-minutes."]}}